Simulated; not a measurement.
{"formula": "Ni7UO2(BO4)2(BO3)2", "space_group": "Pnnm", "property": "electric field gradients and quadrupole couplings", "method": {"name": "r²SCAN+U (U = 2.4 eV on Ni and 1 eV on uranium)", "program": "our DFT code", "known_error": "In our tests on 74 crystals, none a known magnet or with a U, 83 quadrupole couplings lay typically 10% from the measured ones, but small ones can be far off, and in four salts with nearly degenerate d orbitals Fe's Mössbauer splittings were mostly 1.6 to 3 times too large."}, "notes": ["The gradients are for atoms at rest. Vzz is the tensor's principal value of largest size. A coupling is the size of eQVzz/h, for the isotope's tabulated quadrupole moment Q (Stone, IAEA, INDC(NDS)-0833, 2021). A site's number counts its element's sites in the structure's order.", "Spin–orbit coupling is left out, which can move the gradients at and beside U. In our tests it moved some heavy elements' by next to nothing, and Bi's in Bi₂Se₃ by over half.", "The gradients are those of the magnetic state, whose order, uneven filling of the orbitals or slight distortion can give a site a gradient or an asymmetry that the structure's symmetry forbids. Where it makes a site's atoms differ, the largest is given. An NQR line leaves out the hyperfine field of that order, which would split it.", "The remaining notes are on the crystal's structure and ground state.", "In our tests on oxides of divalent Mn or Ni, the gap in r²SCAN with a U was mostly too narrow, by up to 1.8 eV.", "With spin–orbit coupling a gap in r²SCAN+U is usually too narrow, so it needn't be nearer the real one than the gap without.", "r²SCAN+U can choose the wrong magnetic order, or give one to a crystal that really has none."], "caution": "Some of these results are doubtful; see the notes after them.", "values": {"sites": {"Ni1": {"Vzz_1e21_V_per_m2": -1.53, "asymmetry": 0.34, "isotope": "61Ni", "quadrupole_coupling_size_MHz": 5.99, "highest_NQR_line_MHz": 3.05}, "Ni2": {"Vzz_1e21_V_per_m2": -3.04, "asymmetry": 0.04, "isotope": "61Ni", "quadrupole_coupling_size_MHz": 11.9, "highest_NQR_line_MHz": 5.96}, "Ni3": {"Vzz_1e21_V_per_m2": -1.65, "asymmetry": 0.4, "isotope": "61Ni", "quadrupole_coupling_size_MHz": 6.47, "highest_NQR_line_MHz": 3.32}, "U": {"Vzz_1e21_V_per_m2": null}, "B1": {"Vzz_1e21_V_per_m2": 2.78, "asymmetry": 0.03, "Vzz_axis": "at 88° to its shortest bond (to O)", "isotope": "11B", "quadrupole_coupling_size_MHz": 2.73, "highest_NQR_line_MHz": 1.37}, "B2": {"Vzz_1e21_V_per_m2": -0.96, "asymmetry": 0.63, "Vzz_axis": "at 23° to its shortest bond (to O)", "isotope": "11B", "quadrupole_coupling_size_MHz": 0.942, "highest_NQR_line_MHz": 0.501}, "O1": {"Vzz_1e21_V_per_m2": 6.17, "asymmetry": 0.05, "isotope": "17O", "quadrupole_coupling_size_MHz": 3.82, "highest_NQR_line_MHz": 1.15}, "O2": {"Vzz_1e21_V_per_m2": -6.26, "asymmetry": 0.88, "isotope": "17O", "quadrupole_coupling_size_MHz": 3.87, "highest_NQR_line_MHz": 1.04}, "O3": {"Vzz_1e21_V_per_m2": 5.23, "asymmetry": 0.45, "isotope": "17O", "quadrupole_coupling_size_MHz": 3.23, "highest_NQR_line_MHz": 0.935}, "O4": {"Vzz_1e21_V_per_m2": 3.96, "asymmetry": 0.09, "isotope": "17O", "quadrupole_coupling_size_MHz": 2.45, "highest_NQR_line_MHz": 0.734}, "O5": {"Vzz_1e21_V_per_m2": -5.06, "asymmetry": 0.87, "isotope": "17O", "quadrupole_coupling_size_MHz": 3.13, "highest_NQR_line_MHz": 0.845}, "O6": {"Vzz_1e21_V_per_m2": 4.03, "asymmetry": 0.39, "isotope": "17O", "quadrupole_coupling_size_MHz": 2.49, "highest_NQR_line_MHz": 0.728}}}, "structure": {"cell": {"a": 4.504, "b": 20.228, "c": 5.869}, "sites": [["Ni", "2a", 0, 0, 0], ["Ni", "4g", 0.4995, 0.2364, 0], ["Ni", "8h", 0.0035, 0.8706, 0.2514], ["U", "2c", 0, 0.5, 0], ["B", "4g", 0.0407, 0.3066, 0], ["B", "4g", 0.4312, 0.0879, 0], ["O", "4g", 0.2539, 0.914, 0], ["O", "4g", 0.2522, 0.6749, 0], ["O", "4g", 0.2794, 0.1522, 0], ["O", "4g", 0.29, 0.4308, 0], ["O", "8h", 0.2016, 0.2949, 0.1987], ["O", "8h", 0.2071, 0.5512, 0.2953]], "relaxed_in": "r²SCAN+U (U = 2.4 eV on Ni and 1 eV on uranium)", "starting_structure": "a measured one from the Crystallography Open Database"}, "ground_state": {"method": "r²SCAN+U", "program": "our DFT code", "energy_above_hull_meV_per_atom": 0, "magnetic_order": "antiferromagnetic"}, "notes_on_the_results": {"notes": ["In 10²¹ V/m², Vzz comes out as −70.5 (asymmetry 0.67) at U. That isn't given as a value, since the f shell may be partly filled, and this calculation can't be relied on for which of its orbitals are filled.", "By Löwdin's projections, B1's p orbital along the axis of Vzz holds 0.54 electrons, and the two across it 0.64 each on average; B2's p orbital along the axis of Vzz holds 0.63 electrons, and the two across it 0.59 each on average. These counts move charge from anions to cations, so they compare only between sites with like neighbours, and to about 0.03 electron. In our tests an imbalance of under 0.2 electron followed the gradient poorly.", "The gradient at Ni1, Ni2 and Ni3 is less sure than the known error says. In our repeats of gradients over 0.3 × 10²¹ V/m² that passed our other checks, our DFT code's and VASP's sizes differed by over a quarter at 17 of 48 sites of Ni and 12 of 44 of Ir, against 4% of all others.", "Where the asymmetry is near 1, Vzz's sign and axis say little.", "The remaining notes are on the crystal's structure and ground state.", "The ground state's band edges weren't searched for again with spin–orbit coupling, so its gap with that may be too wide."]}, "run_times": {"this_property": ["Our DFT code, r²SCAN+U single point with electric field gradients (56 atoms, 100 k-points, spin-polarised): 9.5 min on 16 vCPUs (Intel Xeon).", "Our DFT code, r²SCAN+U single point (56 atoms, 100 k-points, spin-polarised): 4.8 min on 16 vCPUs (Intel Xeon).", "Together these used 3.8 vCPU-hours."]}}